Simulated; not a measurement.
{"formula": "SnP3O9", "space_group": "P312", "property": "refractive index and optical absorption", "method": {"name": "r²SCAN by independent particles, moved to HSE06's gap, without excitons, local fields, phonons or spin–orbit coupling", "program": "dft", "known_error": "In our tests on 54 crystals with direct gaps over 1.2 eV, it missed the refractive index measured below the gap by 3% on average, while Abbe numbers were about a quarter too high, and absorption near the edge was often only half the measured."}, "notes": ["The remaining notes are on the crystal's structure and ground state.", "The gap in r²SCAN is typically 20 to 30% too narrow, by our tests."], "caution": "The crystal's structure or ground state is in some doubt; see the notes after the results.", "values": {"refractive_index_at_long_wavelengths": 1.56, "electronic_permittivity": 2.45, "refractive_index_at_589_nm": 1.58, "refractive_index_at_589_nm_by_polarisation": {"across c": 1.56, "along c": 1.62}, "birefringence_at_long_wavelengths": 0.048, "birefringence_at_589_nm": 0.053, "abbe_number": 45, "onset_of_direct_absorption_at_1_per_μm_eV": 4.66, "onset_above_band_gap_eV": 0.01, "onset_of_direct_absorption_at_10_per_μm_eV": 5.02, "direct_absorption_at_589_nm_per_μm": 0, "efficiency_of_an_ideal_solar_cell_0.5_μm_thick_by_direct_absorption_percent": 0.0}, "structure": {"cell": {"a": 6.854, "c": 10.44}, "sites": [["Sn", "1a", 0, 0, 0], ["Sn", "1b", 0, 0, 0.5], ["P", "6l", 0.1238, 0.3957, 0.2786], ["O", "6l", 0.0542, 0.3056, 0.1485], ["O", "6l", 0.102, 0.4881, 0.6963], ["O", "6l", 0.2443, 0.0014, 0.39]], "relaxed_in": "r²SCAN", "starting_structure": "a calculated one from the Materials Project"}, "ground_state": {"method": "r²SCAN", "program": "dft", "energy_above_hull_meV_per_atom": 34, "magnetic_order": "none"}, "notes_on_the_results": {"notes": ["Every transition is moved up by 0.84 eV, which makes the least direct gap 4.65 eV, as in HSE06. That is also its band gap.", "The transition across r²SCAN's least direct gap, at A, is weak: its Kane energy 2|p|²/m is 0.78 eV, as a mean over polarisations (0.00 across c and 2.3 along c). The first transition at that point whose mean Kane energy is 1 eV or more lies 1.99 eV higher.", "Some polarisation reaches 1 per μm at 4.65 eV, and at 4.89 eV all of them do, a spread of 0.24 eV. By axis, it is first reached at 4.89 eV across c and 4.65 eV along c.", "Up to 12 eV, the mean ε₂, smoothed, has 5 peaks, of which the lowest in energy and the most prominent are 0.38 at 4.9 eV, 2.6 at 6.6 eV, 1.0 at 8.1 eV and 2.1 at 10.7 eV.", "The onsets share the error of HSE06's gap. In our tests on crystals other than halides to which it gave 4 to 6 eV, HSE06 missed 14 measured band gaps by 0.4 eV on average, nearly always too narrow, and 28 edges of absorption by as much, either way.", "The remaining notes are on the crystal's structure and ground state.", "Learned potentials relaxed some other structures of this formula and put them higher, and DFT didn't calculate them, so one may still be lower."]}, "run_times": {"this_property": ["HSE06 single point with band energies (26 atoms, 18 k-points, bands at 2 k-points): 33 s on 16 vCPUs (AMD EPYC).", "r²SCAN single point with independent-particle optics, 2 runs (26 atoms, 48 k-points): 27 s (1 k-point for the optics, 48 empty bands) and 17 min (87 empty bands) on 4 vCPUs (AMD EPYC).", "Together these used 79 vCPU-minutes."]}}